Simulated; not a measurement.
{"formula": "Y2Mg3Zn3", "space_group": "R3m", "property": "relaxed structure and formation energy", "method": {"name": "r²SCAN", "program": "dft", "known_error": "On alloys and other crystals with few anions or none in our tests, it missed measured formation enthalpies by 0.05 eV per atom and volumes by 1.5% on average. Its competing phases and elements may have used any of our builds. Put on one zero, their energies agreed within 0.13 meV per atom in nine of ten, but about one magnetic run in fifty ended in another state."}, "notes": ["A learned potential took the relaxation's first steps, and DFT finished it. No distortion of lower symmetry was looked for, except any that an order of spins or orbitals brings, so the crystal may be unstable against one.", "The hull is built from a list of measured and predicted phases of these elements, in the same method. Most of those were relaxed by a learned potential and then loosely by DFT, which in a few left the potential's cell as it was.", "In our tests the cohesive energies of 22 transition metals missed by 0.4 eV per atom on average, and a compound carries its elements' errors in proportion.", "The states at the Fermi level are averaged over about 0.1 eV.", "A label such as Y1 counts that element's sites, in the structure's order.", "The formation energy is relative to hcp Y (ferromagnetic in r²SCAN, unlike the real metal; the moments lower that metal by about 40 meV per Y atom), hcp Mg and hcp Zn.", "Our list of phases has no other structure of this formula, so none was compared.", "The relaxed crystal is itself among the listed phases, one from the Materials Project."], "values": {"formation_energy_eV_per_atom": -0.286, "energy_above_hull_meV_per_atom": 16, "cohesive_energy_eV_per_atom": 2.51, "band_gap_eV": 0.0, "states_at_fermi_level_per_eV_per_atom": 0.35, "unenhanced_sommerfeld_coefficient_mJ_per_K2_per_mol_of_atoms": 0.82, "density_g_per_cm3": 4.49, "volume_Å3_per_atom": 20.64, "magnetic_order": "none", "dimensions_of_bonding": 3, "is_polar": true, "nearest_neighbours_Å": {"Mg–Zn": 2.86, "Y–Zn": 2.87, "Mg–Mg": 3.01}, "neighbours": {"Y1": "5 Zn (1 at 2.87, 3 at 2.90 and 1 at 3.06 Å) and 6 Mg (3 at 3.07 and 3 at 3.38 Å)", "Y2": "7 Zn (3 at 2.93, 1 at 2.97 and 3 at 3.10 Å) and 4 Mg (1 at 3.12 and 3 at 3.33 Å)", "Mg1": "5 Zn (1 at 2.86, 3 at 2.93 and 1 at 2.94 Å) and 3 Mg at 3.01 Å", "Mg2": "4 Mg (3 at 3.01 and 1 at 3.09 Å), 4 Y (3 at 3.07 and 1 at 3.12 Å) and 6 Zn (3 at 3.37 and 3 at 3.40 Å)", "Mg3": "7 Zn (3 at 2.99 and 4 at 3.06 Å), 1 Mg at 3.09 Å and 6 Y (3 at 3.33 and 3 at 3.38 Å)", "Zn1": "4 Mg (1 at 2.86 and 3 at 2.99 Å) and 4 Y (1 at 2.87 and 3 at 2.93 Å)", "Zn2": "4 Y (3 at 2.90 and 1 at 2.97 Å) and 7 Mg (1 at 2.94, 3 at 3.06 and 3 at 3.40 Å)", "Zn3": "7 Mg (3 at 2.93, 1 at 3.06 and 3 at 3.37 Å) and 4 Y (1 at 3.06 and 3 at 3.10 Å)"}, "shortest_distances_of_other_pairs_Å": {"Zn–Zn": 3.49}, "lowest_mixture_of_other_formulas": [{"formula": "YMgZn2", "space_group": "Fm-3m", "share_of_atoms": 0.5, "formation_energy_eV_per_atom": -0.361, "structure_is_from": "the Materials Project"}, {"formula": "Y5Mg13Zn5", "space_group": "Cmcm", "share_of_atoms": 0.359, "formation_energy_eV_per_atom": -0.215, "structure_is_by_analogy": true}, {"formula": "YMgZn", "space_group": "P-62m", "share_of_atoms": 0.141, "formation_energy_eV_per_atom": -0.317, "structure_is_from": "the Materials Project"}], "energy_above_that_mixture_meV_per_atom": 16}, "structure": {"cell": {"a": 4.886, "c": 23.968}, "sites": [["Y", "3a", 0, 0, 0], ["Y", "3a", 0, 0, 0.4855], ["Mg", "3a", 0, 0, 0.239], ["Mg", "3a", 0, 0, 0.6156], ["Mg", "3a", 0, 0, 0.7447], ["Zn", "3a", 0, 0, 0.1198], ["Zn", "3a", 0, 0, 0.3616], ["Zn", "3a", 0, 0, 0.8723]], "relaxed_in": "r²SCAN", "before_relaxation": {"source": "a calculated one from the Materials Project", "space_group": "R3m", "cell": {"a": 4.918, "c": 24.124}, "sites": [["Y", "3a", 0, 0, 0], ["Y", "3a", 0, 0, 0.488], ["Mg", "3a", 0, 0, 0.2401], ["Mg", "3a", 0, 0, 0.617], ["Mg", "3a", 0, 0, 0.7461], ["Zn", "3a", 0, 0, 0.1197], ["Zn", "3a", 0, 0, 0.3642], ["Zn", "3a", 0, 0, 0.8736]]}}, "notes_on_the_results": {"notes": ["No lower state came from starting with parallel or opposed spins."]}, "run_times": {"relaxation_and_ground_state": ["r²SCAN single point, 10 runs: from 10 s (8 atoms, 196 k-points, light settings) to 24 s (16 atoms, 98 k-points, spin-polarised, light settings) on 4 vCPUs, summing to 2.5 min.", "r²SCAN single point, 2 runs (16 atoms, 128 k-points, spin-polarised, light settings): 12 to 16 s each on 16 vCPUs (AMD EPYC).", "r²SCAN relaxation (8 atoms, 256 k-points, 4 steps): 9 s on 16 vCPUs (AMD EPYC).", "r²SCAN single point with band energies (8 atoms, 256 k-points, bands at 154 k-points): 9 s on 16 vCPUs (AMD EPYC).", "Together these used 22 vCPU-minutes."]}}